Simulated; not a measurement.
{"material": "amorphous SiO₂/largely crystalline HfO₂ with an oxide layer of 75% Ti and 25% Sr", "family": "dipole layers between amorphous silica and largely crystalline hafnia", "design": {"dopant": "Ti", "codopant": "Sr", "share": 25}, "added_cations_1e14_per_cm2": {"Sr": 1.81, "Ti": 5.44}, "method": "Learned potentials made this structure. NEP89 quenched the two films, and PET-MAD relaxed them, and then, with every mass set to 25 u, melted the middle of the stack at 5000 K, held it at 3200 K for 4.5 ps, cooled it to 1400 K in 9 ps and then to 100 K, and relaxed it. r²SCAN at 500 eV (PAW, Γ point, dipole correction) then relaxed it for up to 12 steps, towards 0.12 eV/Å. Atoms tagged 0 stayed where the potentials put them, and those tagged 2 moved as one body. The undoped stacks' and crystalline oxides' values were calculated beforehand in the DFT code, with the same PAW files. A threshold shift is the vacuum step of a blank, which is the same stack with a layer of HfO₂, less this stack's.", "check_against_measurements": "This method missed its check: for six elements, differences between mean shifts were 0.32 V off, where 0.25 was allowed and predicting no change gives 0.44. That supports a large change's direction, and not its size. The other quantities are unchecked. Measured with Sr alone, in other stacks: the most negative of five caps of unknown dose (Kirsch et al., Applied Physics Letters, 2008), whose shifts were 0.25 to 0.6 V in size (Sivasubramani et al., VLSI Symposium 2007). Measured with Ti alone, in other stacks: about +0.25 V for 1 nm of its oxide (Maeng et al., Applied Physics Letters 96, 082905, 2010).", "limits": "There is no silicon channel, gate metal or fixed charge, and the layer was put at the interface by hand. The potentials have no explicit long-range electrostatics. PET-MAD's energies favour large dipoles more than r²SCAN's do, so it probably exaggerates differences between layers. The slab's free faces can set its gap. The melt's height is fixed by an assumed volume for each oxide, which the added thickness mostly repeats.", "note": "This is one small glass. Its step scatters from glass to glass by 0.6 to 1.2 V, depending on the layer, so only the mean of many is a prediction. A state's shares are as the DFT code divides it among the atoms, and another division would give other shares.", "zero_of_the_shifts": "The blank only adds HfO₂ to HfO₂, which should shift nothing, yet its vacuum step lies 0.26 ± 0.05 V from that of the stack with no layer, for an unknown cause. So the zero of these shifts is unsure by about that much, and those from the blank were mostly more negative than the measured ones.", "threshold_shift_of_all_cells_V": {"mean": -0.443, "standard_error": 0.079, "cells": 128, "mean_from_the_stack_with_no_layer": -0.178}, "r2SCAN": {"vacuum_step_hafnia_less_silica_eV": -2.317, "slab_gap_eV": 2.091, "highest_filled_state_shares": {"O": 0.94, "Si": 0.03, "Hf": 0.0, "Sr": 0.01, "Ti": 0.01}, "lowest_empty_state_shares": {"O": 0.2, "Si": 0.0, "Hf": 0.03, "Sr": 0.0, "Ti": 0.77}, "threshold_shift_V": 1.77, "largest_force_left_eV_per_angstrom": 0.096, "dopants": {"Sr": {"effective_coordination_number": 3.81, "oxygen_bond_angstrom": 2.506, "share_of_its_oxygens_on_Si": 0.2, "share_of_its_oxygens_on_Hf": 0.6}, "Ti": {"effective_coordination_number": 4.6, "oxygen_bond_angstrom": 1.88, "share_of_its_oxygens_on_Si": 0.39, "share_of_its_oxygens_on_Hf": 0.48}}, "Si_O_Si_bridges": 41, "oxygens_on_one_Si": 14, "O_O_bonds": 0}, "structure_from_the_learned_potentials": {"cell_angstrom": [10.5, 10.5, 29.0], "elements": "O O Si Si O O O O O Si O O O Si Si Si O O Si O Si O O Si O Si O Si O O O O O O O Si Si O Si O Si Si Si O O O Si Si O Si O O O O Si O O Si O O O O O O Si O O O O O Si O Hf O O O O Hf Hf Hf O O O O O Hf O Hf O Hf O O O O Hf Hf O O Hf O O O Hf Hf Hf O O O O Hf O O Hf O O Hf Hf O O O O O O O O Hf O Hf O O O O Hf O O O Hf Hf O Hf O O Hf O Sr Ti Ti O Sr O O O O O O O O O Ti Ti Ti O O Ti O O", "tags": "0101110001010011111010110011101101100000001000010100000110111011010100112212122211112121211122221212111212221122211211221221111211121221222112121111111111111111111111", "positions_angstrom": [[4.548, 9.423, 6.238], [9.867, 3.433, 9.331], [1.286, 8.733, 8.847], [0.647, 2.516, 9.716], [7.42, 10.302, 11.045], [3.147, 1.067, 10.553], [8.358, 1.677, 8.408], [8.595, 7.397, 7.701], [8.01, 4.345, 7.513], [5.337, 6.672, 9.868], [7.079, 8.586, 5.748], [0.591, 1.445, 10.953], [4.397, 6.359, 8.625], [4.321, 5.8, 7.128], [6.922, 8.756, 10.933], [6.396, 1.04, 11.254], [8.108, 8.18, 10.061], [5.529, 4.215, 12.997], [6.701, 3.189, 13.371], [0.946, 1.65, 8.39], [8.183, 6.837, 9.164], [2.76, 8.645, 8.159], [6.038, 1.396, 9.717], [2.47, 3.246, 16.125], [8.089, 6.135, 5.522], [7.242, 4.876, 6.169], [9.199, 1.952, 14.745], [3.413, 2.474, 9.802], [5.529, 8.265, 10.217], [6.336, 0.711, 5.266], [6.755, 6.105, 9.336], [0.996, 5.517, 11.07], [6.229, 2.314, 7.305], [6.73, 8.311, 12.512], [4.195, 9.138, 14.227], [0.662, 1.818, 6.779], [0.393, 9.435, 6.172], [3.767, 2.085, 8.24], [6.037, 2.273, 5.708], [2.039, 2.406, 6.203], [8.977, 3.139, 7.977], [6.831, 1.205, 8.306], [1.807, 0.329, 11.11], [0.237, 0.528, 5.873], [6.647, 10.227, 7.685], [4.456, 2.57, 5.567], [3.451, 2.866, 6.822], [9.464, 3.474, 14.197], [1.895, 8.942, 5.73], [0.034, 6.69, 10.481], [9.952, 2.892, 6.694], [6.951, 3.549, 5.196], [3.434, 4.455, 7.105], [9.718, 8.455, 5.579], [8.378, 7.651, 6.114], [4.46, 3.376, 10.675], [2.034, 3.352, 9.878], [3.227, 8.516, 6.585], [4.823, 8.408, 17.148], [10.293, 7.77, 11.6], [2.088, 10.265, 12.592], [3.613, 6.975, 6.258], [7.038, 2.261, 12.075], [4.785, 5.938, 11.188], [6.135, 9.835, 6.187], [9.216, 5.891, 9.924], [0.512, 7.299, 9.023], [8.043, 4.062, 13.652], [0.296, 9.447, 7.785], [5.799, 5.492, 6.562], [4.4, 4.511, 11.86], [1.459, 9.561, 10.191], [1.444, 0.126, 22.274], [5.279, 8.88, 21.795], [7.168, 10.166, 14.41], [0.076, 0.13, 23.747], [1.91, 7.9, 15.12], [9.281, 1.876, 23.374], [1.443, 7.126, 22.273], [9.281, 8.874, 23.377], [5.489, 4.339, 17.653], [0.598, 9.447, 17.465], [1.462, 0.551, 20.044], [7.169, 6.984, 20.146], [5.324, 7.129, 23.753], [9.306, 3.616, 17.374], [8.136, 0.126, 23.803], [5.097, 4.839, 19.58], [2.556, 1.876, 21.991], [0.707, 6.084, 15.849], [1.369, 3.472, 20.096], [7.647, 2.602, 16.88], [0.077, 7.129, 23.748], [8.136, 3.627, 23.801], [4.028, 8.875, 23.378], [6.693, 7.126, 22.279], [6.372, 2.316, 14.71], [0.029, 5.382, 21.79], [2.868, 2.147, 19.39], [7.804, 1.876, 21.991], [1.805, 6.881, 17.453], [6.891, 4.046, 20.189], [8.435, 5.244, 19.873], [1.444, 3.626, 22.274], [0.929, 9.005, 19.469], [8.135, 7.125, 23.804], [5.324, 0.128, 23.752], [7.805, 5.377, 21.99], [2.527, 3.343, 17.795], [5.518, 2.535, 16.764], [7.807, 8.876, 21.991], [5.325, 3.628, 23.753], [4.028, 5.376, 23.379], [4.016, 3.425, 20.205], [10.403, 1.857, 17.765], [4.029, 1.875, 23.38], [5.478, 10.025, 18.183], [3.921, 2.753, 15.658], [0.029, 8.88, 21.791], [5.278, 5.381, 21.796], [3.689, 6.054, 19.046], [0.076, 3.628, 23.746], [2.883, 3.627, 23.801], [1.344, 2.176, 15.65], [9.422, 10.35, 19.757], [10.176, 1.688, 19.736], [7.44, 8.754, 17.837], [6.693, 0.125, 22.28], [4.425, 1.316, 18.288], [9.059, 10.424, 16.391], [8.099, 5.279, 17.97], [2.884, 0.126, 23.802], [2.83, 8.526, 16.969], [0.029, 1.881, 21.789], [2.557, 8.876, 21.987], [6.535, 10.212, 19.903], [9.28, 5.376, 23.376], [6.692, 3.627, 22.279], [5.277, 1.882, 21.795], [1.807, 5.469, 19.027], [1.318, 7.092, 20.155], [2.883, 7.126, 23.801], [8.016, 8.846, 19.794], [2.556, 5.376, 21.989], [6.525, 6.577, 16.73], [7.788, 1.013, 15.547], [5.716, 9.62, 13.442], [9.765, 4.405, 15.527], [9.331, 8.396, 13.494], [0.257, 5.054, 17.783], [9.245, 3.438, 19.51], [5.251, 0.378, 12.215], [9.647, 7.921, 18.904], [2.473, 10.335, 15.965], [6.256, 0.544, 16.733], [9.39, 7.428, 15.962], [0.139, 3.528, 13.113], [2.836, 9.222, 18.819], [0.577, 0.561, 16.074], [2.273, 9.505, 14.261], [1.232, 4.967, 12.739], [3.018, 4.573, 12.665], [0.406, 10.11, 14.579], [9.302, 8.724, 17.166], [2.101, 4.704, 15.557], [0.46, 6.165, 13.835]]}, "structure_after_r2SCAN": {"cell_angstrom": [10.5, 10.5, 29.0], "elements": "O O Si Si O O O O O Si O O O Si Si Si O O Si O Si O O Si O Si O Si O O O O O O O Si Si O Si O Si Si Si O O O Si Si O Si O O O O Si O O Si O O O O O O Si O O O O O Si O Hf O O O O Hf Hf Hf O O O O O Hf O Hf O Hf O O O O Hf Hf O O Hf O O O Hf Hf Hf O O O O Hf O O Hf O O Hf Hf O O O O O O O O Hf O Hf O O O O Hf O O O Hf Hf O Hf O O Hf O Sr Ti Ti O Sr O O O O O O O O O Ti Ti Ti O O Ti O O", "tags": "0101110001010011111010110011101101100000001000010100000110111011010100112212122211112121211122221212111212221122211211221221111211121221222112121111111111111111111111", "positions_angstrom": [[4.548, 9.423, 6.238], [9.869, 3.412, 9.342], [1.286, 8.733, 8.847], [0.649, 2.496, 9.726], [7.479, 10.302, 11.04], [3.188, 1.059, 10.557], [8.358, 1.677, 8.408], [8.595, 7.397, 7.701], [8.01, 4.345, 7.513], [5.361, 6.682, 9.848], [7.079, 8.586, 5.748], [0.619, 1.416, 10.966], [4.397, 6.359, 8.625], [4.321, 5.8, 7.128], [6.941, 8.761, 10.944], [6.522, 1.09, 11.252], [8.12, 8.156, 10.082], [5.676, 4.187, 12.904], [6.887, 3.228, 13.312], [0.946, 1.65, 8.39], [8.201, 6.828, 9.163], [2.76, 8.645, 8.159], [6.076, 1.409, 9.735], [2.701, 3.392, 16.172], [8.089, 6.135, 5.522], [7.242, 4.876, 6.169], [9.391, 2.091, 14.736], [3.426, 2.472, 9.802], [5.554, 8.273, 10.216], [6.336, 0.711, 5.266], [6.77, 6.1, 9.318], [1.101, 5.586, 11.04], [6.229, 2.314, 7.305], [6.733, 8.386, 12.541], [4.389, 9.375, 14.362], [0.662, 1.818, 6.779], [0.393, 9.435, 6.172], [3.767, 2.085, 8.24], [6.037, 2.273, 5.708], [2.039, 2.406, 6.203], [8.977, 3.139, 7.977], [6.831, 1.205, 8.306], [1.852, 0.316, 11.104], [0.237, 0.528, 5.873], [6.647, 10.227, 7.685], [4.456, 2.57, 5.567], [3.451, 2.866, 6.822], [9.621, 3.619, 14.195], [1.895, 8.942, 5.73], [0.046, 6.693, 10.48], [9.952, 2.892, 6.694], [6.951, 3.549, 5.196], [3.434, 4.455, 7.105], [9.718, 8.455, 5.579], [8.378, 7.651, 6.114], [4.487, 3.382, 10.648], [2.037, 3.33, 9.904], [3.227, 8.516, 6.585], [5.038, 8.573, 17.234], [10.282, 7.76, 11.604], [2.167, 10.222, 12.58], [3.613, 6.975, 6.258], [7.267, 2.284, 12.034], [4.834, 5.949, 11.178], [6.135, 9.835, 6.187], [9.236, 5.88, 9.928], [0.512, 7.299, 9.023], [8.191, 4.157, 13.62], [0.296, 9.447, 7.785], [5.799, 5.492, 6.562], [4.497, 4.509, 11.833], [1.473, 9.547, 10.201], [1.641, 0.219, 22.334], [5.476, 8.973, 21.855], [7.438, 10.257, 14.384], [0.273, 0.223, 23.807], [2.124, 8.069, 15.156], [9.478, 1.968, 23.434], [1.64, 7.219, 22.333], [9.478, 8.967, 23.437], [5.702, 4.428, 17.731], [0.792, 9.596, 17.526], [1.692, 0.657, 20.1], [7.407, 7.101, 20.211], [5.521, 7.222, 23.813], [9.509, 3.755, 17.392], [8.333, 0.218, 23.863], [5.296, 4.924, 19.648], [2.753, 1.969, 22.051], [0.914, 6.229, 15.851], [1.561, 3.521, 20.135], [7.854, 2.771, 16.848], [0.274, 7.222, 23.808], [8.333, 3.719, 23.861], [4.225, 8.968, 23.438], [6.89, 7.219, 22.339], [6.579, 2.376, 14.676], [0.226, 5.475, 21.85], [3.097, 2.242, 19.427], [8.001, 1.969, 22.051], [2.022, 7.025, 17.488], [7.09, 4.147, 20.254], [8.643, 5.341, 19.937], [1.641, 3.719, 22.334], [1.129, 9.125, 19.52], [8.332, 7.218, 23.864], [5.521, 0.221, 23.812], [8.002, 5.47, 22.05], [2.75, 3.44, 17.844], [5.742, 2.652, 16.788], [8.004, 8.968, 22.051], [5.522, 3.721, 23.813], [4.225, 5.468, 23.439], [4.204, 3.53, 20.281], [10.599, 1.985, 17.795], [4.226, 1.968, 23.44], [5.776, 10.17, 18.225], [4.154, 2.919, 15.682], [0.226, 8.973, 21.851], [5.475, 5.474, 21.856], [3.916, 6.165, 19.098], [0.273, 3.72, 23.806], [3.08, 3.72, 23.861], [1.555, 2.347, 15.69], [9.664, 10.479, 19.823], [10.426, 1.836, 19.774], [7.648, 8.92, 17.913], [6.89, 0.218, 22.34], [4.694, 1.448, 18.335], [9.264, 10.572, 16.426], [8.322, 5.408, 18.036], [3.081, 0.219, 23.862], [3.051, 8.686, 17.021], [0.226, 1.974, 21.849], [2.754, 8.969, 22.047], [6.781, 10.345, 19.996], [9.477, 5.469, 23.436], [6.889, 3.719, 22.339], [5.474, 1.974, 21.855], [2.023, 5.616, 19.024], [1.514, 7.192, 20.206], [3.08, 7.219, 23.861], [8.26, 8.978, 19.868], [2.753, 5.469, 22.049], [6.689, 6.715, 16.873], [7.999, 1.135, 15.521], [5.888, 9.774, 13.492], [9.937, 4.556, 15.524], [9.534, 8.649, 13.484], [0.466, 5.178, 17.806], [9.442, 3.548, 19.545], [5.382, 0.528, 12.282], [9.851, 8.048, 18.94], [2.664, 10.507, 16.067], [6.507, 0.675, 16.742], [9.619, 7.599, 15.988], [0.286, 3.664, 13.106], [3.014, 9.326, 18.88], [0.81, 0.728, 16.155], [2.459, 9.669, 14.316], [1.391, 5.078, 12.712], [3.154, 4.59, 12.702], [0.626, 10.299, 14.646], [9.516, 8.885, 17.2], [2.335, 4.869, 15.652], [0.724, 6.305, 13.853]]}, "run_times": ["melt and quench of 2 cells with the learned potential PET-MAD, 64 runs (166 atoms): 2,059 to 6,243 s each on 4 vCPUs (AMD EPYC, Intel Xeon).", "r²SCAN relaxation, 128 runs (166 atoms): 95 to 902 s each on 16 vCPUs (AMD EPYC, Intel Xeon).", "HSE06 single point, 4 runs (166 atoms): 474 to 616 s each on 16 vCPUs (AMD EPYC)."]}